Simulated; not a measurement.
{"formula": "RbCeVO5", "space_group": "C2/c", "property": "electric field gradients and quadrupole couplings", "method": {"name": "r²SCAN", "program": "dft", "known_error": "In our tests on 74 crystals, 83 quadrupole couplings of various elements lay typically 10% from the measured ones, and within 25% four times in five, though small ones can be far off."}, "notes": ["The gradients are for atoms at rest. Vzz is the tensor's principal value of largest size. A coupling is the size of eQVzz/h, for the isotope's tabulated quadrupole moment Q (Stone, IAEA, INDC(NDS)-0833, 2021). A site's number counts its element's sites in the structure's order.", "Spin–orbit coupling is left out, which can move the gradients at and beside Ce. In our tests it moved some heavy elements' by next to nothing, and Bi's in Bi₂Se₃ by over half.", "The remaining notes are on the crystal's structure and ground state.", "In our tests on thirteen oxides of pentavalent V, the gap in r²SCAN was from 13% narrower than the measured one to 30% wider, and more often wider."], "caution": "Some of these results are doubtful; see the notes after them.", "values": {"sites": {"Rb": {"Vzz_1e21_V_per_m2": -4.9, "asymmetry": 0.94, "isotope": "87Rb", "quadrupole_coupling_size_MHz": 15.8, "highest_NQR_line_MHz": 9.0}, "Ce": {"Vzz_1e21_V_per_m2": 19.0, "asymmetry": 0.96}, "V": {"Vzz_1e21_V_per_m2": -0.93, "asymmetry": 0.57, "Vzz_axis": "along b", "isotope": "51V", "quadrupole_coupling_size_MHz": 1.17, "highest_NQR_line_MHz": 0.242}, "O1": {"Vzz_1e21_V_per_m2": 1.89, "asymmetry": 0.22, "isotope": "17O", "quadrupole_coupling_size_MHz": 1.17, "highest_NQR_line_MHz": 0.347}, "O2": {"Vzz_1e21_V_per_m2": 2.14, "asymmetry": 0.28, "isotope": "17O", "quadrupole_coupling_size_MHz": 1.32, "highest_NQR_line_MHz": 0.391}, "O3": {"Vzz_1e21_V_per_m2": 2.21, "asymmetry": 0.09, "isotope": "17O", "quadrupole_coupling_size_MHz": 1.37, "highest_NQR_line_MHz": 0.41}}}, "structure": {"cell": {"a": 7.532, "b": 10.091, "c": 7.979, "beta": 114.03}, "sites": [["Rb", "4e", 0, 0.3359, 0.25], ["Ce", "4a", 0, 0, 0], ["V", "4e", 0, 0.6884, 0.25], ["O", "4e", 0, 0.0635, 0.25], ["O", "8f", 0.0848, 0.2128, 0.6218], ["O", "8f", 0.1811, 0.413, 0.8912]], "relaxed_in": "r²SCAN", "starting_structure": "a calculated one from the Alexandria database"}, "ground_state": {"method": "r²SCAN", "program": "dft", "energy_above_hull_meV_per_atom": 55, "magnetic_order": "none"}, "notes_on_the_results": {"notes": ["By Löwdin's projections, V's d orbitals hold 3.27 electrons, and dxy + dx²−y² − (dxz + dyz)/2 − dz² is −0.01, with z along the axis of Vzz. These counts move charge from anions to cations, so they compare only between sites with like neighbours, and to about 0.03 electron. A positive imbalance makes Vzz more positive, but uneven p orbitals, which aren't counted, often outweigh it.", "Where the asymmetry is near 1, Vzz's sign and axis say little."]}, "run_times": {"this_property": ["r²SCAN single point with electric field gradients (16 atoms, 150 k-points): 21 s on 16 vCPUs (Intel Xeon).", "r²SCAN single point (16 atoms, 150 k-points): 17 s on 16 vCPUs (Intel Xeon).", "Together these used 10 vCPU-minutes."]}}